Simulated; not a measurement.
{"formula": "Cs2CoU3O12", "space_group": "R-3m", "property": "orbital make-up of the electronic states", "method": {"name": "r²SCAN+U (U = 2.3 eV on Co and 1 eV on uranium), with Löwdin's projections of the states", "program": "dft", "known_error": "We haven't tested it with a U on an f shell, and without a U another choice of orbitals often changes a share by 10 to 60% of itself, and typically moves a centre by 0.1 eV, or by 0.3 for an early metal's d and 0.7 for a metal's p."}, "notes": ["The DFT code projects the states on free atoms' orbitals, made orthogonal by Löwdin's method, and our own script averages over energy, so counts and shares are approximate.", "A shell's centre is the mean energy of the middle 80% of its filled states, over all its element's atoms, and its marks are the means around their 10% and 90% points. Its count includes its share of the bonds, so a formally empty shell has one too.", "What a shell has below the lowest energy that is counted, as in the 2s bands of N, O and F, is left out, so its count can be short.", "Energies are from the valence-band top, and states are counted down to −12 eV, or −17 for Cs 5p. A shell may have gaps between its marks, so its centre is a mean and needn't be a level. Weight in a distant band can pull a mark far out, and the centre too.", "The U lowers the filled states of the shell that it acts on and raises the empty ones, so these figures depend on its size.", "In reality the 5f states of U are much changed by spin–orbit coupling and by correlation, which are left out, so their figures are only a rough guide.", "The shares of the highest filled and the lowest empty state are means over any states that are degenerate with them. Those within 0.3 eV can differ, since a flatter band nearby can outweigh that state.", "The rest of the states lies in shells that aren't named, such as most elements' outer s, or in no orbital, as between the atoms. Most metals' empty p shells aren't projected on, so their neighbours' counts and shares take in part of that weight.", "The empty d shell of Cs isn't projected on, so the other atoms' shares take in part of that weight.", "The d shell of U is wide enough to take in part of the neighbours' states, so its weight in the filled states can be too high.", "These states are calculated without spin–orbit coupling, which would split Cs 5p.", "The remaining notes are on the crystal's structure and ground state.", "In our tests on oxides, the gap in r²SCAN with a U missed measured ones by 0.5 eV on average, and was about as often too wide as too narrow.", "With spin–orbit coupling a gap in r²SCAN+U is usually too narrow, so it needn't be nearer the real one than the gap without.", "r²SCAN+U can choose the wrong magnetic order, or give one to a crystal that really has none."], "caution": "The crystal's structure or ground state is in some doubt; see the notes after the results.", "structure": {"cell": {"a": 7.841, "c": 17.358}, "sites": [["Cs", "6c", 0, 0, 0.372], ["Co", "3a", 0, 0, 0], ["U", "9d", 0.5, 0, 0.5], ["O", "18h", 0.1139, 0.8861, 0.9399], ["O", "18h", 0.1272, 0.8728, 0.1991]], "relaxed_in": "r²SCAN+U (U = 2.3 eV on Co and 1 eV on uranium)", "starting_structure": "a calculated one from the Alexandria database"}, "values": {"filled_shells": {"Cs 5p": {"electrons_per_atom": 5.9, "centre_eV": -6.59, "lower_mark_eV": -6.8, "upper_mark_eV": -6.1}, "Co 3d": {"electrons_per_atom": 6.8, "centre_eV": -3.79, "lower_mark_eV": -5.6, "upper_mark_eV": -0.9}, "U 6d": {"electrons_per_atom": 1.7, "centre_eV": -3.27, "lower_mark_eV": -5.1, "upper_mark_eV": -1.7}, "U 5f": {"electrons_per_atom": 2.4, "centre_eV": -2.01, "lower_mark_eV": -3.4, "upper_mark_eV": -0.7}, "O 2p": {"electrons_per_atom": 4.6, "centre_eV": -2.22, "lower_mark_eV": -4.4, "upper_mark_eV": -0.5}}, "shares_within_0.3_eV_of_the_valence_band_top_percent": {"O 2p": 84, "U 5f": 8, "Co 3d": 1, "the rest": 6}, "shares_within_0.3_eV_of_the_conduction_band_bottom_percent": {"Co 3d": 51, "O 2p": 22, "U 5f": 20, "U 6d": 2, "the rest": 5}, "shares_of_the_highest_filled_state_percent": {"O 2p": 78, "U 5f": 12, "the rest": 11}, "shares_of_the_lowest_empty_state_percent": {"Co 3d": 74, "U 5f": 14, "O 2p": 9, "U 6d": 2, "the rest": 1}}, "ground_state": {"method": "r²SCAN+U", "program": "dft", "energy_above_hull_meV_per_atom": 65, "magnetic_order": "antiferromagnetic"}, "notes_on_the_results": {"notes": ["The highest energy at which Cs 5p holds most of the states is −6.44 eV, and the next band begins 0.55 eV above that.", "The remaining notes are on the crystal's structure and ground state.", "The spins lie 7.3 Å or more apart and hardly couple, so they would be paramagnetic at all but the lowest temperatures.", "The electrons with a U may settle in several states, and this is the lowest that a search found in this cell.", "The ground state's band edges weren't searched for again with spin–orbit coupling, so its gap with that may be too wide."]}, "run_times": {"this_property": ["r²SCAN+U single point with density of states (36 atoms, 48 k-points, 336-point k-mesh for the density of states, spin-polarised): 5.8 min on 16 vCPUs (Intel Xeon)."]}}